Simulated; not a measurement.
{"formula": "Mg3(PO4)2", "space_group": "P2_1/c", "property": "relaxed structure and ground state", "method": {"name": "vdW-DF3-opt2", "program": "VASP 6.6.1", "in_general": "The crystal is relaxed with density functional theory in VASP, a plane-wave PAW code, using vdW-DF3-opt2, a nonlocal van der Waals functional, with spin. DFT starts from a learned potential's guess (PET-MAD or PET-OMat) where that lies near the starting structure, and from the starting structure too where the guess goes far. A few collinear magnetic orders are tried wherever a moment survives, and the relaxation keeps the starting symmetry unless such an order lowers it. All this is at 0 K, for perfectly ordered crystals, without zero-point energy, spin–orbit coupling or a Hubbard U. VASP gives the energies, forces and stresses, and our own optimiser moves the atoms and the cell, with the stress corrected for the finite cutoff."}, "values": {"volume_Å3_per_atom": 12.28, "density_g_per_cm3": 2.73, "formation_energy_eV_per_atom": -2.775, "band_gap_eV": 5.08, "least_direct_gap_eV": 5.11, "magnetic_order": "none"}, "structure": {"cell": {"a": 5.104, "b": 8.242, "c": 8.868, "beta": 121.12}, "sites": [["Mg", "2a", 0, 0, 0], ["Mg", "4e", 0.0105, 0.1431, 0.6077], ["P", "4e", 0.3389, 0.6952, 0.3023], ["O", "4e", 0.1844, 0.6348, 0.7405], ["O", "4e", 0.1931, 0.5748, 0.1454], ["O", "4e", 0.2641, 0.6451, 0.4442], ["O", "4e", 0.3134, 0.1986, 0.1223]], "relaxed_in": "vdW-DF3-opt2", "starting_structure": "a measured one from the Crystallography Open Database", "before_relaxation": {"space_group": "P2_1/c", "cell": {"a": 5.071, "b": 8.282, "c": 8.832, "beta": 120.93}, "sites": [["Mg", "2a", 0, 0, 0], ["Mg", "4e", 0.0175, 0.1432, 0.6095], ["P", "4e", 0.3359, 0.6946, 0.3004], ["O", "4e", 0.1878, 0.6371, 0.7408], ["O", "4e", 0.1914, 0.5759, 0.1455], ["O", "4e", 0.2599, 0.6446, 0.4411], ["O", "4e", 0.3226, 0.1995, 0.1262]]}}, "measured": ["Measured at 296 K: a = 5.071 Å, b = 8.282 Å, c = 8.832 Å and β = 120.93° (Hong et al., Acta Crystallographica C, 2010; COD 2017953). The relaxed volume is 0.4% larger. In the measured cell, the relaxed fractional coordinates put every atom within 0.05 Å of its measured place."], "notes_on_the_results": {"notes": ["Relaxed Mg₃(PO₄)₂: space group P2_1/c, 26 atoms in the primitive cell, 12.28 Å³ per atom, 2.73 g/cm³", "Neighbours: Mg1 has 6 O (2 at 2.05, 2 at 2.14 and 2 at 2.15 Å) [MgO₆ octahedron, angles 81 to 99°]. Mg2 has 5 O at 1.97 to 2.14 Å. P has 4 O (1 at 1.54, 2 at 1.55 and 1 at 1.56 Å). O1, O2, O3 and O4 have 1 P at 1.54 to 1.56 Å and 2 Mg at 1.97 to 2.15 Å. The shortest Mg–Mg distance is 3.00 Å.", "Formation energy: −2.775 eV per atom, from hcp Mg (space group P6_3/mmc), black P (space group Cmce; measured enthalpies usually start from red P or else from white P, which lies higher) and O₂ molecules.", "Magnetism: no moments survive from a start with parallel spins.", "Band gap (vdW-DF3-opt2): 5.08 eV, indirect, from a point near k = (0, 0, 0.35) to Γ. At their nearest, the two edges' k-points lie 0.29 Å⁻¹ apart. The least direct gap is 5.11 eV, at Γ. Here k is in the reciprocal axes of the conventional cell."]}, "run_times": {"this_calculation": ["VASP, vdW-DF3-opt2 single point, 2 runs (26 atoms): 1.9 min (16 k-points, spin-polarised, light settings) and 2.8 min (60 k-points) on 32 vCPUs (AMD EPYC).", "The learned potential PET-OMat, finite-difference Hessian to precondition DFT's relaxation (26 atoms): 17 s on 4 vCPUs (AMD EPYC).", "VASP, vdW-DF3-opt2 relaxation (26 atoms, 16 k-points, 3 steps): 4.2 min on 32 vCPUs (AMD EPYC).", "VASP, vdW-DF3-opt2 single point with band energies (26 atoms, 36 k-points, bands at 106 k-points): 4.1 min on 32 vCPUs (AMD EPYC).", "Together these used 7.0 vCPU-hours."]}}